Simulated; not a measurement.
{"subject": "A step of wet etching: the Si–N bond of Si(CH₃)₃–NHSiH₃, attacked in water by F⁻, with 3 further water molecules", "context": "The cluster is a free molecule that stands for one site of SiCN, with no lattice to hold it. The etchant is met in ammonium fluoride and buffered HF. Clusters and etchants are crossed systematically, so this needn't be a workable etch, and one step's rate isn't a film's etch rate.", "cluster_smiles": "C[Si:1](C)(C)[NH:2][SiH3]", "etchant_smiles": "[F-:3]", "numbered_atoms": "1 is the centre, 2 leaves it, and 3 or an atom like it attacks. Protons on N, O, S and halogens are free to move, so the names are of the starting forms.", "total_charge": -1, "method": {"search": "A learned potential (OrbMol-v2), with a correction for the solvent that we fitted to DFT, searched at random for the complexes, intermediates and saddles, with protons passing directly or by way of the other molecules. It kept only paths on which the named etchant breaks the named bond, though a water may bind the centre too, and which leave the cluster's other bonds whole. So an attack by another of the molecules, on another bond or on a capping group may be faster. Most of that search ran on a quicker network that we taught to copy the potential, which then refined the lowest. All structures are closed shells, so no path by way of radicals, or of the solid's own electrons and holes, was searched.", "structures_and_vibrations": "B3LYP-D4 in PySCF, in a C-PCM continuum of water with SMD's radii (but at least 2 Å for metals), then converged the lowest candidates, followed each saddle downhill to both its ends by relaxations in short steps, and gave the vibrations, by differences of its forces. Its basis is def2-SVP on H to F, and def2-TZVP on heavier atoms without the main groups' f functions, with diffuse functions on N, chalcogens and halogens. Every structure, vibration and energy here is from DFT or beyond. ", "energies": "Final energies are single points by PySCF, in the def2-TZVPD basis with density fitting, in SMD's continuum of water at 25 °C, with SMD18's radii for Br and I and at least 2 Å for each metal. Elements past Kr have def2's scalar-relativistic core potentials, and there is no other relativity, no spin–orbit coupling and no counterpoise correction. The second continuum is C-PCM, with 1.2 times the van der Waals radii (1.32 Å for H, and at least 2.4 Å for metals) and no surface tensions. The values in a vacuum are on the same structures. There most ions with two or more negative charges don't bind their last electrons, which only the basis holds in. CCSD(T) is a composite estimate of its basis limit in a vacuum, with ωB97M-V's solvation energy added: Hartree–Fock in quadruple zeta, MP2's correlation extrapolated from triple and quadruple zeta (both by PySCF), and Psi4's DLPNO-CCSD(T) less its local MP2 in triple zeta, with its normal cut-offs, but for a tight one on pairs and looser ones on triples. The bases are jun-cc-pV(n+d)Z for H, B to F and Al to Cl, cc-pwCVnZ for the d block, and aug-cc-pwCVnZ less its highest diffuse shell for the heavier p block, with core potentials from Cu on. The d block's outer cores and the heavier p block's d shells are correlated, and other cores are frozen. On 14 small reactions of ours, the local approximation was 0.014 eV (0.6% of their mean size) from canonical CCSD(T) on average, and at most 0.04 eV (3%), and bound every complex a little too weakly.", "charges_and_bond_orders": "Charges, Wiberg's bond orders (both in intrinsic atomic orbitals) and frontier levels are ωB97M-V's in SMD. Atoms are numbered by their lines in that point's own structure, and angles are in degrees.", "free_energies": "A free energy adds to each method's energy the zero-point and thermal terms of a rigid rotor and harmonic oscillator, with Grimme's free-rotor entropy for soft modes, at 1 mol/L. Each state is the lowest arrangement that was found for it, with no symmetry number or entropy of conformers, so values are for one bond. Changes of conformer and of hydrogen bonds, the moves of protons away from an intermediate's centre or within the reactants' and products' complexes, and a metal's uptake of water are all taken to be fast.", "barriers_and_rates": "The barrier is the largest rise in free energy along the path, from the separate reactants, their complex, or any intermediate that is reached before that rise's top. B3LYP-D4, with estimated thermal terms, judges which minima off the path are so reached. But where such a minimum seemed deep enough to raise the barrier, and its way in lay within about 30 kJ/mol of that top, ωB97M-V at 25 °C settles it for all methods. Every method's barrier is along the path that is lowest by ωB97M-V, which needn't be its own lowest. Rates are Eyring's, with no tunnelling or recrossing. The continuum is that of pure water at 25 °C at every temperature, which is a rough stand-in for a hot or concentrated bath, and its own entropy is counted in the energy. Bringing molecules together costs a gas's entropy here, so a barrier from the separate reactants probably grows too fast with temperature, by roughly 15 kJ/mol in 100 K, and these rates give no reliable activation energy."}, "known_errors": "These calculations missed their check against measurements, in every method. On 31 measured rates of molecules in water, ωB97M-V's barriers are 13 kJ/mol (17%) off on average, which is over a hundredfold in rate. It orders 49 of 53 clearly different pairs of molecules' rates rightly, but its differences are about as far off as the measured ones are large. Against 19 etch rates of Si, Ge and their compounds, each taken as one site's barrier, it's 27 kJ/mol (30%) off, and orders only 16 of 21 clear pairs rightly, so it doesn't predict selectivities. Its 22 activation energies are 30 kJ/mol (51%) too low on average. No molecule tested an oxidation, fluoride's attack on Si, or any bond of Si or Ge but Si–O, and nothing tested HfO₂, ZrO₂, a low-k film or any III–V compound but AlN. For Si–N bonds, ωB97M-V's barriers are 38 kJ/mol (40%) too low on average against six etch rates of silicon nitride, and they wrongly make it faster than silica in dilute HF. In our own tests, three new searches in place of the one, with an earlier and less thorough way of following them up, moved 102 barriers by 4 kJ/mol (6%) on average, 13 of them by over 10, and by at most 26. Converging and vibrating the structures again in a triple-zeta basis on every atom moved 21 smaller cases' barriers by 1.2 kJ/mol (1.4%) on average, and by at most 4. The forces leave out the grid's response. Adding it, on a finer grid, moved 34 structures' free energies by 0.3 kJ/mol on average (0.4% of a typical barrier), and by at most 3.", "separate_reactants": {"about": "The zero of every level is the cluster alone at 1 mol/L, and the etchant together with its waters at 1 mol/L, each in the continuum.", "cluster": {"centre": "Si2", "centre's_charge": 1.53, "centre's_neighbours": [{"atoms": "Si2–N5", "group": "NH(Si), which leaves", "length_ang": 1.749, "bond_order": 0.78, "charge": -1.18, "hydrogen_bonds_accepted": 0}, {"atoms": "Si2–C1", "group": "CH₃", "length_ang": 1.871, "bond_order": 0.82, "charge": -0.91, "angle_from_the_leaving_atom": 110}, {"atoms": "Si2–C3", "group": "CH₃", "length_ang": 1.872, "bond_order": 0.82, "charge": -0.91, "angle_from_the_leaving_atom": 110}, {"atoms": "Si2–C4", "group": "CH₃", "length_ang": 1.87, "bond_order": 0.84, "charge": -0.91, "angle_from_the_leaving_atom": 107}], "highest_filled_eV": -9.234, "lowest_empty_eV": 1.017}, "etchant_with_its_waters": {"molecules": "F⁻ + 3 H₂O", "highest_filled_eV": -11.043, "imaginary_modes_counted_as_real_per_cm": ["44i"]}}, "mechanism": "direct: no adduct of the new group was found to lie on the path", "lowest_path_found": [{"point": "the reactants' complex", "molecules": "Si₂C₃H₁₃N + F⁻ + 3 H₂O", "free_energy_at_25_C_kJ_per_mol": {"ωB97M-V": 34.0, "PBE0-D3(BJ)": 31.1, "r²SCAN-D4": 29.2, "LC-ωPBE-D3(BJ)": 35.9, "ωB97M-V in C-PCM": 37.8}, "energy_without_thermal_terms_by_ωB97M-V_kJ_per_mol": -30.6, "centre": "Si2", "centre's_charge": 1.51, "centre's_neighbours": [{"atoms": "Si2–N5", "group": "NH(Si), which leaves", "length_ang": 1.756, "bond_order": 0.77, "charge": -1.17, "hydrogen_bonds_accepted": 1}, {"atoms": "Si2–C1", "group": "CH₃", "length_ang": 1.868, "bond_order": 0.84, "charge": -0.9, "angle_from_the_leaving_atom": 108}, {"atoms": "Si2–C3", "group": "CH₃", "length_ang": 1.872, "bond_order": 0.82, "charge": -0.91, "angle_from_the_leaving_atom": 111}, {"atoms": "Si2–C4", "group": "CH₃", "length_ang": 1.869, "bond_order": 0.84, "charge": -0.89, "angle_from_the_leaving_atom": 108}]}, {"point": "saddle 1", "what": "Between the two ends of its descents, Si2–F7 forms, Si2–N5 breaks and H24 moves from O8 to N5.", "unstable_mode_per_cm": "1014i", "that_mode_mostly_changes": ["O8–H24", "N5–H24"], "free_energy_at_25_C_kJ_per_mol": {"ωB97M-V": 105.3, "PBE0-D3(BJ)": 105.8, "r²SCAN-D4": 95.8, "LC-ωPBE-D3(BJ)": 110.2, "ωB97M-V in C-PCM": 112.2}, "energy_without_thermal_terms_by_ωB97M-V_kJ_per_mol": 49.1, "centre": "Si2", "centre's_charge": 1.52, "centre's_neighbours": [{"atoms": "Si2–N5", "group": "NH₂(Si), which leaves", "length_ang": 2.021, "bond_order": 0.44, "charge": -1.05, "hydrogen_bonds_accepted": 0}, {"atoms": "Si2–C1", "group": "CH₃", "length_ang": 1.889, "bond_order": 0.83, "charge": -0.88, "angle_from_the_leaving_atom": 91}, {"atoms": "Si2–C3", "group": "CH₃", "length_ang": 1.888, "bond_order": 0.83, "charge": -0.88, "angle_from_the_leaving_atom": 92}, {"atoms": "Si2–C4", "group": "CH₃", "length_ang": 1.891, "bond_order": 0.83, "charge": -0.87, "angle_from_the_leaving_atom": 92}, {"atoms": "Si2–F7", "group": "F", "length_ang": 1.885, "bond_order": 0.35, "charge": -0.66, "hydrogen_bonds_accepted": 1, "angle_from_the_leaving_atom": 177}], "other_changing_bonds": [{"atoms": "N5–H24", "length_ang": 1.26, "bond_order": 0.47}, {"atoms": "O8–H24", "length_ang": 1.261, "bond_order": 0.39}]}, {"point": "the products' complex", "molecules": "SiC₃H₉F + SiH₅N + OH⁻ + 2 H₂O", "free_energy_at_25_C_kJ_per_mol": {"ωB97M-V": 61.7, "PBE0-D3(BJ)": 63.2, "r²SCAN-D4": 53.8, "LC-ωPBE-D3(BJ)": 71.4, "ωB97M-V in C-PCM": 75.1}, "energy_without_thermal_terms_by_ωB97M-V_kJ_per_mol": 1.1, "centre": "Si2", "centre's_charge": 1.65, "centre's_neighbours": [{"atoms": "Si2–N5", "group": "NH₂(Si), which leaves", "length_ang": 4.085, "bond_order": 0, "charge": -1.01, "hydrogen_bonds_accepted": 1}, {"atoms": "Si2–C1", "group": "CH₃", "length_ang": 1.856, "bond_order": 0.84, "charge": -0.92}, {"atoms": "Si2–C3", "group": "CH₃", "length_ang": 1.855, "bond_order": 0.84, "charge": -0.92}, {"atoms": "Si2–C4", "group": "CH₃", "length_ang": 1.855, "bond_order": 0.84, "charge": -0.92}, {"atoms": "Si2–F7", "group": "F", "length_ang": 1.665, "bond_order": 0.58, "charge": -0.58, "hydrogen_bonds_accepted": 2}]}], "barrier": {"at_25_C_kJ_per_mol": {"ωB97M-V": 105.3, "PBE0-D3(BJ)": 105.8, "r²SCAN-D4": 95.8, "LC-ωPBE-D3(BJ)": 110.2, "ωB97M-V in C-PCM": 112.2}, "range_over_the_methods_kJ_per_mol": 16.4, "that_range_as_percent_of_ωB97M-V's_barrier": 16, "by_ωB97M-V_it_runs": "from the separate reactants to saddle 1", "its_parts_by_ωB97M-V_kJ_per_mol": {"energy_in_a_vacuum": 3.1, "the_continuum": 46.0, "zero_point_energy": -0.5, "thermal_enthalpy": -1.6, "minus_T_times_entropy": 58.3}, "the_same_rise_by_the_structures'_B3LYP-D4_kJ_per_mol": 122.4}, "rates": [{"celsius": 25, "barrier_by_ωB97M-V_kJ_per_mol": 105.3, "log10_of_the_rate_per_second_with_1_mol_per_L_of_etchant": {"ωB97M-V": -5.7, "PBE0-D3(BJ)": -5.7, "r²SCAN-D4": -4.0, "LC-ωPBE-D3(BJ)": -6.5, "ωB97M-V in C-PCM": -6.9}, "log10_of_the_dilute_rate_constant_from_the_separate_reactants_by_ωB97M-V_L_per_mol_s": -5.7}, {"celsius": 80, "barrier_by_ωB97M-V_kJ_per_mol": 116.2, "log10_of_the_rate_per_second_with_1_mol_per_L_of_etchant": {"ωB97M-V": -4.3, "PBE0-D3(BJ)": -4.4, "r²SCAN-D4": -2.9, "LC-ωPBE-D3(BJ)": -5.0, "ωB97M-V in C-PCM": -5.3}}], "net_reaction": {"about": "That bond's reaction with the neutral reagent, between separate molecules in the continuum with no explicit water, each at 1 mol/L but for water, which is pure. Against eight measured equilibria, ωB97M-V's net reactions are 28 kJ/mol (109%) too favourable for the four in which HF replaces a borate's OH, and 6 (47%) off on average for the rest. Against the NBS tables (Wagman et al., J. Phys. Chem. Ref. Data 11, Suppl. 2, 1982), ωB97M-V in SMD hydrates a lone HF 14 kJ/mol (43%) too weakly, and a water 4 kJ/mol (16%) too strongly, which by itself makes the side with HF too high.", "smiles": "C[Si](C)(C)N[SiH3] + F >> C[Si](C)(C)F + N[SiH3]", "free_energy_at_25_C_kJ_per_mol": {"ωB97M-V": -83.9, "PBE0-D3(BJ)": -78.3, "r²SCAN-D4": -87.9, "LC-ωPBE-D3(BJ)": -78.2, "CCSD(T)": -80.8, "ωB97M-V in C-PCM": -85.0}, "energy_without_thermal_terms_by_ωB97M-V_kJ_per_mol": -78.6}, "starts_in_the_search": 9576, "series": ["Si–NHSiH₃, with NH₂ or CH₃ on the centre, in which what changes is the number of CH₃ groups on the centre", "Si(CH₃)₃–NHSiH₃ with each etchant"], "structures_ang": {"the separate cluster": ["C 1.220 1.126 -1.463", "Si 0.318 -0.114 -0.391", "C 1.239 -1.742 -0.429", "C -1.441 -0.344 -0.982", "N 0.229 0.483 1.251", "Si -1.137 0.736 2.265", "H 2.236 1.312 -1.075", "H 1.318 0.758 -2.498", "H 0.686 2.090 -1.490", "H 1.328 -2.123 -1.461", "H 2.259 -1.625 -0.025", "H 0.721 -2.505 0.175", "H -1.993 -1.062 -0.353", "H -1.440 -0.737 -2.013", "H -1.998 0.608 -0.987", "H 1.128 0.674 1.697", "H -2.109 1.698 1.678", "H -1.903 -0.513 2.536", "H -0.661 1.278 3.564"], "the reactants' complex": ["C 2.567 -0.639 0.956", "Si 0.715 -0.413 1.052", "C 0.172 -0.371 2.843", "C -0.188 -1.783 0.159", "N 0.325 1.102 0.254", "Si 1.128 2.622 0.428", "F -2.088 0.327 -2.930", "O -2.624 1.111 -0.521", "O -2.440 -2.231 -2.724", "O 0.515 0.583 -2.646", "H 2.859 -1.593 1.426", "H 3.103 0.168 1.483", "H 2.915 -0.652 -0.090", "H 0.412 -1.319 3.354", "H 0.674 0.445 3.389", "H -0.916 -0.210 2.919", "H -0.014 -2.750 0.658", "H -1.275 -1.594 0.158", "H 0.145 -1.869 -0.887", "H -0.686 1.199 0.071", "H 2.533 2.514 -0.039", "H 0.417 3.633 -0.394", "H 1.178 3.128 1.830", "H -2.441 0.798 -1.454", "H -2.899 0.315 -0.043", "H -1.895 -2.489 -1.967", "H -2.300 -1.244 -2.805", "H 0.571 0.727 -1.677", "H -0.461 0.485 -2.802"], "saddle 1": ["C -0.222 2.076 1.355", "Si 0.552 0.799 0.197", "C 1.205 1.379 -1.477", "C 0.822 -0.985 0.763", "N -1.261 0.354 -0.579", "Si -1.448 -0.687 -1.972", "F 2.215 1.183 0.997", "O -2.624 -0.541 1.343", "O -2.493 -3.147 0.934", "O 4.396 0.062 0.018", "H -1.224 2.411 1.046", "H -0.313 1.644 2.367", "H 0.428 2.961 1.441", "H 2.157 1.923 -1.396", "H 1.373 0.514 -2.143", "H 0.473 2.033 -1.979", "H 1.771 -1.370 0.356", "H 0.024 -1.687 0.485", "H 0.919 -1.002 1.862", "H -1.712 1.251 -0.787", "H -0.448 -1.780 -1.929", "H -2.802 -1.302 -2.002", "H -1.271 0.068 -3.239", "H -1.930 -0.091 0.391", "H -2.159 -0.296 2.156", "H -2.519 -2.154 1.114", "H -1.575 -3.325 0.685", "H 3.572 0.475 0.381", "H 4.091 -0.763 -0.388"], "the products' complex": ["C -1.110 -1.999 2.869", "Si -0.123 -0.922 1.723", "C 0.653 0.528 2.580", "C 1.083 -1.883 0.692", "N -0.420 -0.525 -2.332", "Si -1.294 0.197 -3.644", "F -1.225 -0.279 0.654", "O 1.326 2.999 -0.417", "O -1.211 2.541 -0.174", "O 2.048 0.984 -1.937", "H -1.619 -2.806 2.317", "H -0.441 -2.464 3.613", "H -1.869 -1.413 3.412", "H 1.393 0.175 3.317", "H -0.102 1.127 3.113", "H 1.172 1.180 1.859", "H 1.828 -2.368 1.346", "H 1.619 -1.225 -0.009", "H 0.573 -2.671 0.114", "H 1.776 1.754 -1.332", "H -0.497 -0.001 -4.879", "H -1.445 1.644 -3.362", "H -2.654 -0.364 -3.882", "H -0.202 2.714 -0.252", "H 1.733 2.924 0.457", "H -0.820 -0.432 -1.396", "H -1.281 1.609 0.083", "H 1.223 0.465 -2.073", "H -0.117 -1.492 -2.460"]}, "run_times": ["search by a learned potential (OrbMol-v2) plus a model of solvation (29 atoms): 1,071 s on 32 vCPUs (AMD EPYC).", "convergence of saddles, with the descents to their ends, by B3LYP-D4 in C-PCM water, in PySCF, 3 runs (29 atoms): 760 to 1,517 s each on 8 vCPUs (AMD EPYC).", "relaxation of the lowest candidates by B3LYP-D4 in C-PCM water, in PySCF, 2 runs (29 atoms): 405 to 464 s each on 8 vCPUs (AMD EPYC).", "vibrations by B3LYP-D4 in C-PCM water, in PySCF, 4 runs (19 to 29 atoms): 231 to 1,066 s each on 16 vCPUs (AMD EPYC, Intel Xeon).", "search by a learned potential (OrbMol-v2) plus a model of solvation, 3 runs (10 to 19 atoms): 19 to 170 s each on 16 vCPUs (AMD EPYC, Intel Xeon).", "relaxation of the lowest candidates by B3LYP-D4 in C-PCM water, in PySCF, 5 runs (2 to 19 atoms): 12 to 205 s each on 4 vCPUs (AMD EPYC, Intel Xeon).", "vibrations by B3LYP-D4 in C-PCM water, in PySCF, 4 runs (2 to 14 atoms): 7 to 202 s each on 4 vCPUs (AMD EPYC, Intel Xeon).", "search by a learned potential (OrbMol-v2) plus a model of solvation, 2 runs (2 to 7 atoms): 11 to 22 s each on 4 vCPUs (AMD EPYC).", "def2-TZVPD single points in PySCF, in four functionals in SMD water, and in ωB97M-V also in C-PCM and a vacuum, 8 runs (2 to 29 atoms): 11 to 1,020 s each on 4 vCPUs (AMD EPYC, Intel Xeon)."]}